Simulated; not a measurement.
{"material": "amorphous Hf₆₄Al₃₆ oxynitride with 47% N", "nominal_atomic_percent": {"Al": 14.55, "Hf": 25.87, "N": 28.0, "O": 31.57}, "how_its_cells_were_made": "The learned potential PET-MAD-S 1.6 cooled 6 melts of about 101 atoms (starting temperature 4200 to 4500 K) at 93 to 99 K/ps, with its pressure corrected to DFT's, to 45% of their starting temperature, and then to 300 K in a few ps. VASP, in r²SCAN+rVV10 without spin, then relaxed each glass's atoms and volume at 0 K. Springs kept the hot anions from pairing. So fast a quench leaves more disorder than a real glass has, and the composition may really crystallise or unmix.", "cell": "Number 2 of 6. One cell's values scatter about the glass's.", "atoms_in_the_cell": {"Al": 15, "Hf": 27, "N": 29, "O": 33}, "structure": {"method": "A learned potential's quench, last relaxed in r²SCAN+rVV10 by our DFT code.", "cubic_cell_side_angstrom": 10.711, "positions_angstrom": {"Al": [[7.84, 9.29, 5.17], [1.0, 3.95, 8.89], [1.3, 6.2, 6.83], [1.58, 5.17, 3.31], [5.7, 8.98, 9.73], [2.81, 4.64, 0.73], [1.16, 7.98, 10.08], [3.39, 5.94, 8.74], [9.89, 1.71, 7.41], [6.02, 10.33, 1.65], [2.74, 7.29, 4.84], [5.62, 1.54, 4.08], [3.17, 0.99, 5.27], [10.46, 7.6, 2.34], [9.75, 5.54, 10.63]], "Hf": [[3.26, 3.99, 5.95], [8.83, 5.17, 7.45], [7.7, 3.59, 1.69], [8.34, 1.94, 4.78], [3.18, 10.58, 10.43], [3.26, 2.1, 2.51], [8.75, 8.47, 0.26], [9.17, 10.41, 2.53], [6.2, 5.77, 9.88], [2.92, 8.82, 7.45], [6.01, 6.72, 6.46], [8.57, 8.91, 7.84], [3.91, 7.43, 1.61], [2.33, 1.35, 7.84], [5.23, 2.67, 10.19], [6.89, 7.23, 2.78], [6.38, 3.41, 7.33], [0.25, 2.51, 1.12], [0.12, 0.0, 9.85], [0.63, 2.21, 4.19], [4.86, 8.98, 4.35], [1.69, 9.83, 2.28], [0.52, 9.72, 5.34], [5.65, 0.34, 7.09], [9.14, 5.39, 4.42], [5.94, 4.5, 4.14], [7.76, 0.72, 9.96]], "N": [[5.49, 8.74, 2.38], [2.29, 4.71, 7.75], [5.13, 4.81, 6.13], [2.24, 10.5, 6.4], [7.77, 10.3, 1.08], [2.01, 7.25, 8.52], [7.46, 9.31, 9.48], [0.18, 9.12, 3.45], [4.81, 0.15, 5.06], [3.0, 8.37, 3.38], [6.97, 2.74, 3.43], [9.92, 1.63, 2.75], [4.17, 7.8, 5.96], [10.57, 9.57, 0.86], [2.23, 5.54, 5.01], [4.24, 2.94, 4.15], [6.37, 1.64, 8.62], [1.88, 10.21, 8.95], [1.5, 3.39, 2.73], [1.82, 0.91, 0.89], [7.71, 5.25, 2.98], [2.08, 0.7, 3.72], [8.69, 8.01, 2.28], [7.55, 5.02, 5.79], [6.79, 7.8, 4.73], [7.03, 9.68, 6.75], [2.6, 8.67, 0.57], [0.59, 2.2, 8.46], [7.91, 0.03, 4.11]], "O": [[10.24, 8.63, 9.22], [10.26, 5.02, 9.01], [2.54, 5.83, 2.0], [5.01, 0.91, 2.42], [1.39, 3.97, 10.63], [10.21, 1.01, 5.73], [8.2, 6.44, 10.47], [3.6, 1.63, 9.45], [0.05, 6.11, 3.27], [9.48, 8.95, 5.93], [5.03, 4.11, 8.88], [4.06, 1.99, 6.84], [7.84, 6.99, 7.63], [5.64, 7.56, 0.08], [9.29, 0.28, 8.35], [3.85, 3.24, 0.96], [10.34, 5.88, 6.3], [6.9, 2.07, 0.52], [3.75, 5.79, 10.48], [5.05, 6.67, 8.33], [5.12, 6.02, 3.02], [4.6, 9.61, 8.41], [6.56, 1.91, 5.84], [1.88, 2.4, 5.83], [9.78, 3.58, 4.57], [5.23, 10.39, 0.05], [9.61, 1.5, 10.63], [7.42, 4.54, 8.73], [6.21, 4.45, 0.62], [0.07, 6.91, 0.54], [1.45, 7.94, 5.98], [8.69, 2.93, 7.02], [9.55, 4.11, 0.94]]}}, "density": {"method": "The volume that VASP's r²SCAN+rVV10 gave after the learned potential's quench.", "known_error": "It was 4% from the measured density (root mean square) in 45 oxide glasses and dense films.", "g_per_cm3": 8.32}, "thermal_conductivity": {"method": "Calculated by the harmonic theory of Allen and Feldman, in r²SCAN+rVV10 without spin, by our plane-wave PAW DFT code. That relaxed the cell's atoms again at its volume, to 0.003 eV/Å, and found its force constants by perturbation theory, at 500 eV and Γ. They were interpolated to 4×4×4 wavevectors, with the long-ranged forces of the Born charges. A mode's diffusivity sums its couplings to the others by the heat flux, and we gave that sum's delta function a Gaussian's standard deviation of 1.2 meV, which is four spacings of the lower half of the modes. The modes have Bose–Einstein statistics, and the structure is frozen at every temperature. Anharmonicity, the long free paths of sound waves, any electrons' heat and a film's interfaces are left out.", "known_error": "It usually reads low, and it failed its check on films. For about 55 bulk oxide glasses at room temperature, it gave a median 0.8 of the measured value, and 0.65 to 1.1 for eight in ten. About a quarter of those were measured as diffusivities, which we multiplied by our own heat capacities. For 19 oxide and nitride films the median was 0.8 too, but that range was 0.5 to 1.6, and it predicted the changes between one laboratory's films no better than assuming none. In–Zn and In–Ga–Zn oxides read 0.45 to 0.75, and no oxide of Hf or Zr could be checked. Other temperatures are nearly unchecked, and the cold values can be much lower still, as Si₃N₄'s was at 100 K.", "at_300_k_w_per_m_k": 0.784, "along_x_y_and_z_at_300_k_w_per_m_k": [0.79, 0.738, 0.823], "by_temperature_w_per_m_k": {"100 K": 0.352, "150 K": 0.499, "200 K": 0.62, "250 K": 0.714, "300 K": 0.784, "400 K": 0.874, "500 K": 0.926, "600 K": 0.958}}, "dielectric_response": {"method": "Perturbation theory in r²SCAN+rVV10 by our DFT code, on a shifted 2×2×2 mesh, with the ions' part from the harmonic modes at Γ. One soft mode can dominate that part in a cell.", "known_error": "These weren't themselves checked against measurements. In 356 oxide cells both constants were a median 2% above those of a method in VASP, whose static constant erred by about 25% against measured oxides. That one was 1.6 to 1.8 times too high for five of nine films with much La or Zr, and only 0.4 to 0.6 of the four highest measured constants, those of Nb₂O₅, SrTa₂O₆, LaLuO₃ and a bismuth borate.", "electronic_dielectric_constant": 5.33, "static_dielectric_constant": 21.1, "mean_born_charges_e": {"Al": 2.99, "Hf": 4.77, "N": -3.08, "O": -2.55}}, "run_times": ["r²SCAN+rVV10 relaxation, perturbation theory with a field and Allen–Feldman sums in our DFT code (104 atoms): 778 s on 16 vCPUs (AMD EPYC)."]}